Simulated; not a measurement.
{"formula": "BaCaTe4", "space_group": "P4/nbm", "property": "phonon spectrum", "method": {"name": "harmonic phonons by finite displacements in r²SCAN+rVV10", "program": "The DFT code for the forces and phonopy 4.13 for the interpolation, with our own scripts for the force constants and sums", "known_error": "In our tests of r²SCAN on insulators without moments, the highest optical frequency at Γ, without any longitudinal shift, was typically 1.3% from the measured one (91 crystals) and the entropy at 298 K 1.2% (62), with nine in ten within about 6 and 4%, but one soft polar mode was 30% too low."}, "notes": ["The force constants are from frozen waves at 6 distinct wavevectors, on a superlattice that is at least 14 Å across.", "The LO–TO splitting is from Born charges and ε∞ found by perturbation theory with r²SCAN.", "The optical frequencies at Γ are without the shift of the longitudinal modes.", "The sums over the modes are given whether or not the crystal survives to each temperature, and leave out anharmonicity and thermal expansion.", "An instability between the calculated wavevectors could be missed, as could a weak one to a uniform strain.", "The Debye temperature is that of a Debye spectrum with the same mean frequency, and can lie far from the usual one, which rests on the sound waves.", "The dispersion's lines are in the reciprocal axes of the conventional cell, and run from Γ up to the wave that doubles the primitive cell. A point with * is interpolated, which is least sure for the lowest branches, and can make a real mode imaginary. At ζ = 0 the longitudinal modes have their shift for that direction.", "The values leave out spin–orbit coupling."], "caution": "The crystal's structure or ground state is in some doubt; see the notes after the results.", "values": {"has_imaginary_modes": false, "highest_frequency_cm-1": 205, "optical_frequencies_at_gamma_cm-1": [35, 49, 49, 56, 56, 66, 66, 69, 73, 75, 83, 83, 84, 88, 88, 92, 92, 93, 106, 106, 108, 108, 109, 145, 145, 149, 149, 157, 165, 171, 181, 182, 195], "highest_longitudinal_frequency_at_gamma_cm-1": 205, "frequencies_at_zone_boundary_cm-1": {"M": [34, 34, 43, 43, 45, 45, 47, 47, 62, 62, 64, 64, 77, 77, 87, 87, 88, 88, 93, 93, 93, 93, 107, 107, 110, 110, 144, 144, 161, 161, 163, 163, 174, 174, 177, 177], "Z": [36, 36, 37, 37, 51, 58, 58, 59, 59, 59, 61, 61, 69, 73, 79, 79, 84, 84, 100, 100, 103, 107, 108, 110, 110, 132, 144, 144, 149, 149, 154, 168, 172, 181, 181, 204], "A": [39, 39, 40, 40, 51, 51, 51, 51, 65, 65, 71, 71, 71, 71, 72, 72, 92, 92, 95, 95, 102, 102, 103, 103, 112, 112, 143, 143, 157, 157, 160, 160, 174, 174, 176, 176], "R": [41, 41, 47, 47, 53, 53, 56, 56, 58, 58, 71, 71, 80, 80, 82, 82, 88, 88, 89, 89, 101, 101, 103, 103, 112, 112, 147, 147, 149, 149, 164, 164, 177, 177, 177, 177], "X": [44, 44, 53, 53, 53, 53, 57, 57, 59, 59, 72, 72, 73, 73, 74, 74, 83, 83, 90, 90, 99, 99, 106, 106, 109, 109, 147, 147, 154, 154, 166, 166, 177, 177, 177, 177]}, "dispersion_cm-1": {"(ζ, 0, 0)": {"ζ = 0": [0, 0, 0, 35, 49, 49, 56, 56, 66, 66, 69, 73, 75, 83, 83, 84, 88, 88, 92, 93, 95, 106, 106, 108, 108, 109, 145, 149, 149, 157, 165, 167, 171, 181, 182, 195], "ζ = 1/4*": [23, 28, 38, 42, 51, 51, 52, 56, 62, 64, 67, 74, 77, 79, 79, 80, 87, 89, 94, 94, 99, 102, 103, 103, 106, 111, 145, 149, 149, 159, 163, 167, 173, 180, 180, 185], "ζ = 1/2": [44, 44, 53, 53, 53, 53, 57, 57, 59, 59, 72, 72, 73, 73, 74, 74, 83, 83, 90, 90, 99, 99, 106, 106, 109, 109, 147, 147, 154, 154, 166, 166, 177, 177, 177, 177]}, "(ζ, ζ, 0)": {"ζ = 0": [0, 0, 0, 35, 49, 49, 56, 56, 66, 66, 69, 73, 75, 83, 83, 84, 88, 88, 92, 93, 95, 106, 106, 108, 108, 109, 145, 149, 149, 157, 165, 167, 171, 181, 182, 195], "ζ = 1/4*": [22, 32, 43, 47, 48, 54, 55, 56, 57, 66, 70, 72, 73, 73, 77, 78, 88, 91, 92, 93, 98, 103, 104, 106, 106, 111, 143, 146, 153, 160, 164, 168, 174, 179, 179, 180], "ζ = 1/2": [34, 34, 43, 43, 45, 45, 47, 47, 62, 62, 64, 64, 77, 77, 87, 87, 88, 88, 93, 93, 93, 93, 107, 107, 110, 110, 144, 144, 161, 161, 163, 163, 174, 174, 177, 177]}, "(0, 0, ζ)": {"ζ = 0": [0, 0, 0, 35, 49, 49, 56, 56, 66, 66, 69, 73, 75, 83, 83, 84, 88, 88, 92, 92, 93, 106, 108, 108, 109, 131, 145, 145, 149, 149, 157, 168, 171, 181, 182, 205], "ζ = 1/4*": [19, 19, 31, 41, 48, 48, 56, 56, 64, 64, 68, 69, 73, 77, 80, 80, 86, 86, 97, 97, 99, 106, 109, 109, 109, 131, 145, 145, 149, 149, 156, 168, 172, 181, 182, 205], "ζ = 1/2": [36, 36, 37, 37, 51, 58, 58, 59, 59, 59, 61, 61, 69, 73, 79, 79, 84, 84, 100, 100, 103, 107, 108, 110, 110, 132, 144, 144, 149, 149, 154, 168, 172, 181, 181, 204]}}, "density_of_states": {"bin_width_cm-1": 20, "percent_of_modes": [0, 4, 20, 16, 16, 15, 0, 12, 14, 2, 0]}, "mean_frequency_cm-1": 99, "mean_frequency_by_element_cm-1": {"Ba": 84, "Ca": 146, "Te": 91}, "debye_temperature_of_the_mean_frequency_K": 190, "widest_gap_cm-1": 10, "branch_groups": [{"branches": 26, "range_cm-1": [0, 132], "kinetic_energy_percent": {"Te": 75, "Ba": 23}}, {"branches": 10, "range_cm-1": [142, 205], "kinetic_energy_percent": {"Ca": 53, "Te": 46}}], "zero_point_energy_meV_per_atom": 18.5, "vibrational_free_energy_meV_per_atom": {"50 K": 17, "100 K": 9, "200 K": -22, "298 K": -65, "600 K": -240, "1000 K": -532}, "vibrational_entropy_J_per_K_mol_atoms": {"50 K": 9.0, "100 K": 21.2, "200 K": 36.8, "298 K": 46.4, "600 K": 63.7, "1000 K": 76.4}, "isochoric_heat_capacity_J_per_K_mol_atoms": {"50 K": 13.8, "100 K": 20.7, "200 K": 23.7, "298 K": 24.4, "600 K": 24.8, "1000 K": 24.9}, "isochoric_specific_heat_at_298_K_J_per_g_K": 0.213, "mean_on_site_force_constant_N_per_m": {"Ba": 64, "Ca": 53, "Te": 78}, "rms_displacement_along_one_axis_at_298_K_Å": {"Ba": 0.115, "Ca": 0.12, "Te": 0.119}, "rms_displacement_along_one_axis_at_0_K_Å": {"Ba": 0.041, "Ca": 0.057, "Te": 0.043}, "rms_displacement_by_axis_at_298_K_Å": {"Ba": {"c": 0.106, "perpendicular to c": 0.119}, "Ca": {"c": 0.113, "perpendicular to c": 0.124}, "Te": {"c": 0.122, "perpendicular to c": 0.117}}}, "structure": {"origin_choice": 2, "cell": {"a": 7.005, "c": 8.461}, "sites": [["Ba", "2a", 0.25, 0.25, 0], ["Ca", "2b", 0.25, 0.25, 0.5], ["Te", "8m", 0.1091, 0.8909, 0.2734]], "relaxed_in": "r²SCAN+rVV10", "starting_structure": "a calculated one from the Alexandria database"}, "ground_state": {"method": "r²SCAN+rVV10", "program": "dft", "energy_above_hull_meV_per_atom": 34, "magnetic_order": "none"}, "notes_on_the_results": {"notes": ["The zone's boundary is listed only where a wave doubles the cell. The softest mode there has 98% of its kinetic energy on Te, and moves the atoms mostly perpendicular to c. Te moves furthest.", "The remaining notes are on the crystal's structure and ground state.", "In r²SCAN+rVV10, a gap as narrow as this crystal's is often half the real one, or less."]}, "run_times": {"this_property": ["r²SCAN+rVV10 single point, 28 runs: from 14 s (12 atoms, 6×6×6 k-mesh) to 1.8 min (24 atoms, 108 k-points) on 16 vCPUs (AMD EPYC), summing to 32 min.", "r²SCAN DFPT permittivity and Born charges with their ground state (12 atoms, 64 k-points, further k-points of its own for the field's response): 39 s on 16 vCPUs (AMD EPYC).", "phonopy, phonon spectrum and thermal properties from given force constants (12 atoms): 3 s on 4 vCPUs (Intel Xeon).", "phonopy, phonon density of states from given force constants (12 atoms): 2 s on 4 vCPUs (Intel Xeon).", "phonopy, phonon dispersion from given force constants (12 atoms): 1 s on 4 vCPUs (Intel Xeon).", "Together these used 8.8 vCPU-hours."]}}